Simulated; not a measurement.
{"formula": "K2TeS3", "space_group": "P2_1/c", "property": "Seebeck coefficient against doping and temperature", "of": {"carriers": "holes"}, "method": {"name": "Boltzmann equation at a constant relaxation time, on r²SCAN's bands with spin–orbit coupling and without rVV10", "program": "The DFT code and BoltzTraP2 26.3.1", "known_error": "In our only tests with gaps over 1 eV in r²SCAN, on three oxides and TiCoSb, whose gaps reach 2.2 eV, it fell short of all 14 measured coefficients, typically by a third. Our checks add no k-points between the lines that a note describes, so a value can occasionally be off by several times what they show, above all where many bands cross near an edge, as in a supercell."}, "notes": ["Each mass is that of one parabolic band with as many holes and the same conductivity or Seebeck coefficient.", "The values without an axis are for grains of all orientations side by side. In so low a symmetry the axes are the conductivity's principal ones, which are found anew at each doping and temperature.", "While one sign of carrier conducts, the coefficient depends on how the relaxation time changes with energy, and not on its length. The second set of values has scattering in proportion to the density of states, which in doped crystals missed measurements by more, nearly always falling short, and sometimes had the wrong sign.", "Doping only moves the Fermi level in the static crystal's bands, which is crude at 10²¹ per cm³. Phonon drag and polarons are left out, and whether the crystal can be so doped or so heated isn't calculated.", "The remaining notes are on the crystal's structure and ground state.", "The gap in r²SCAN+rVV10 is typically 20 to 30% too narrow, by our tests."], "caution": "Some of these results are doubtful; see the notes after them.", "structure": {"cell": {"a": 6.31, "b": 8.932, "c": 14.576, "beta": 115.59}, "sites": [["K", "4e", 0.0088, 0.1064, 0.2468], ["K", "4e", 0.3367, 0.6306, 0.584], ["Te", "4e", 0.285, 0.1741, 0.5795], ["S", "4e", 0.0762, 0.6351, 0.913], ["S", "4e", 0.1849, 0.1646, 0.9379], ["S", "4e", 0.4793, 0.1612, 0.2184]], "relaxed_in": "r²SCAN+rVV10", "starting_structure": "a measured one from the Crystallography Open Database"}, "values": {"net_doping_per_cm3": [1e+18, 1e+19, 1e+20, 1e+21], "seebeck_coefficient_microvolt_per_K": {"300 K": [750, 551, 352, 148], "600 K": [793, 594, 396, 196], "900 K": [827, 628, 430, 232]}, "seebeck_coefficient_with_scattering_by_density_of_states_microvolt_per_K": {"300 K": [756, 557, 358, 154], "600 K": [800, 602, 403, 204], "900 K": [831, 632, 434, 235]}, "seebeck_coefficient_by_axis_microvolt_per_K": {"best conducting": {"300 K": [748, 550, 350, 144], "600 K": [792, 594, 395, 195], "900 K": [824, 626, 427, 229]}, "second": {"300 K": [746, 548, 349, 145], "600 K": [790, 591, 392, 192], "900 K": [824, 625, 427, 229]}, "third": {"300 K": [null, null, null, 162], "600 K": [801, 603, 404, 204], "900 K": [838, 640, 442, 244]}}, "conductivity_over_relaxation_time_1e18_per_ohm_m_s": {"300 K": [0.0018, 0.018, 0.18, 1.6], "600 K": [0.0012, 0.012, 0.12, 1.1], "900 K": [0.00092, 0.0092, 0.091, 0.85]}, "conductivity_over_relaxation_time_by_axis_1e18_per_ohm_m_s": {"best conducting": {"300 K": [0.0027, 0.027, 0.27, 2.4], "600 K": [0.0018, 0.018, 0.18, 1.6], "900 K": [0.0014, 0.014, 0.14, 1.3]}, "second": {"300 K": [0.0017, 0.017, 0.17, 1.5], "600 K": [0.0011, 0.011, 0.11, 1.0], "900 K": [0.00084, 0.0084, 0.084, 0.78]}, "third": {"300 K": [null, null, null, 0.85], "600 K": [0.00066, 0.0066, 0.066, 0.61], "900 K": [0.00053, 0.0053, 0.053, 0.5]}}, "fermi_level_below_the_valence_band_top_eV": {"300 K": [-0.19, -0.13, -0.07, 0.0], "600 K": [-0.41, -0.29, -0.17, -0.04], "900 K": [-0.64, -0.46, -0.28, -0.1]}, "conductivity_mass_in_electron_masses": {"300 K": [16, 16, 16, 18], "600 K": [24, 24, 24, 26], "900 K": [31, 31, 31, 33]}, "seebeck_mass_in_electron_masses": {"300 K": [7.3, 7.3, 7.2, 6.0], "600 K": [5.1, 5.1, 5.0, 4.6], "900 K": [4.4, 4.4, 4.4, 4.2]}, "highest_power_factor_over_relaxation_time_1e10_W_per_m_K2_s": {"300 K": 3.8, "600 K": 4.1, "900 K": 4.6}, "doping_at_that_power_factor_per_cm3": {"300 K": 6e+20, "600 K": 1e+21, "900 K": 1e+21}, "seebeck_coefficient_at_that_power_factor_microvolt_per_K": {"300 K": 197, "600 K": 196, "900 K": 232}, "gap_of_these_bands_eV": 2.57}, "ground_state": {"method": "r²SCAN+rVV10", "program": "dft", "energy_above_hull_meV_per_atom": 0, "magnetic_order": "none"}, "notes_on_the_results": {"notes": ["The holes are so heavy that they may hop rather than move in bands, which the calculation assumes.", "The bands have a gap of 2.57 eV, against a gap of 2.62 eV without spin–orbit coupling.", "The sums count the calculated bands' states within 1.2 eV of the band edges, with BoltzTraP2's limit on the Fermi function's argument (fd._FD_XMAX) set to 60. For the second set, our script finds the mean squared velocity at each energy in bins of 0.005 meV, on up to eight randomly shifted k-meshes.", "BoltzTraP2 interpolated the bands from 602 k-points that symmetry leaves distinct, and misses further points near the edges by about 1 meV. The crystal's lattice planes lie up to 13.1 Å apart, so each k-point near a band edge was put on a line of 16 across the zone, at right angles to those planes. As a check, the sums were repeated with lines of half as many, and with a Fourier series that is smoother from one line to the next, each time with other random shifts. That changes the given tables of Seebeck coefficients and conductivities by 5% or less, with a coefficient's size taken as at least 86 μV/K and at most 500. Any that it changes by over 5%, or doesn't give, is null, as is an axis's coefficient wherever its conductivity is. So is any mass or power factor that rests on one, or itself changes by over 10%, or whose best doping isn't settled.", "The highest power factor is sought among the dopings of 10¹⁷ to 10²¹ per cm³ that give the coefficient the carriers' own sign, and leave the Fermi level within 0.5 eV of the gap. At 600 and 900 K it is still rising at one of those limits."]}, "run_times": {"this_property": ["r²SCAN single point (24 atoms, 12 k-points): 22 s on 4 vCPUs (AMD EPYC).", "r²SCAN single point (24 atoms, 48 k-points): 14 s on 16 vCPUs (AMD EPYC).", "r²SCAN single point with band energies, 5 runs (24 atoms, 12 k-points): from 9 s (bands at 10 k-points) to 18 s (bands at 43 k-points) on 16 vCPUs (AMD EPYC), summing to 62 s.", "r²SCAN+SOC single point with band energies, 3 runs (24 atoms, 12 k-points): from 58 s (bands at 20 k-points) to 3.4 min (bands at 135 k-points) on 16 vCPUs (Intel Xeon), summing to 6.7 min.", "r²SCAN+SOC single point with band energies, 3 runs (24 atoms, 12 k-points): from 5.3 min (bands at 136 k-points) to 5.6 min (bands at 137 k-points) on 16 vCPUs (Intel Xeon), summing to 16 min.", "BoltzTraP2, band interpolation and Boltzmann transport, 3 runs (24 atoms, 32 bands): from 17 s (306 irreducible k-points) to 27 s (602 irreducible k-points) on 4 vCPUs (AMD EPYC), summing to 67 s.", "Together these used 6.6 vCPU-hours."]}}